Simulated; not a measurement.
{"fragment": "CH3", "formula": "CH3", "covered_by": "dmpd*, 2 in the cell, or 1.2 a nm²", "abbreviations": {"dmpd": "2,4-dimethylpentadienyl, C7H11"}, "face": "Ru(10-15)", "about": "Part of a network of reactions for the thermal atomic layer deposition of Ru on itself. The slab was cut from the crystal at rev-vdW-DF2's lattice (a = 2.711, c = 4.276 Å), and is 7.2 Å thick, with its lowest 50% of atoms held. It has narrow (0001) terraces, between steps of both close-packed sorts. In rev-vdW-DF2's tests of this slab with Cl, CO and an adatom, a finer k-mesh than the energies' moved an energy of adsorption by up to 0.01 eV (0.6%), a wider cell (where the site was the same) by 0.01 eV (0.6%), and more held layers by 0.13 eV (7.0%), where the percentages are of those energies' mean size.", "method": "Plane-wave PAW DFT in our DFT code. rev-vdW-DF2 made the structures and vibrations, from starts that learned potentials proposed, and r²SCAN+rVV10, optB88-vdW and RPBE are single points on those structures. optB88-vdW is close kin to rev-vdW-DF2, so their agreement shows little. RPBE has no dispersion, so it binds large fragments too weakly, to the slab and to each other. A star marks what is adsorbed. Energies are electronic, with no zero-point energy unless they say so. PET-MAD ran with D3 dispersion. The slab is Ru100, with its lowest 50 atoms held, in a cell of 1.69 nm² by 25 Å, with a dipole correction. Its k-mesh is 2×2 shifted for structures and 2×2 shifted for energies, which are extrapolated from a Gaussian smearing of 0.2 eV. Each energy had a search for lower electronic states. rev-vdW-DF2's also tested for a magnet, and the other methods have spin only where it found one. In a bond or a structure the slab's atoms are marked (s) and the layer's (l), and z is from the slab's highest atom under the layer alone. Atoms count as bonded within 1.22 times the sum of their covalent radii plus 0.1 Å, and hollows of different stacking aren't told apart. Wavenumbers are with the slab held still, so by the reduced mass the stretch of a bond to one of its atoms is too low, by up to about half where that atom is much the lighter. The layer is held still too, so the stretch of a heavy atom's bond to one of its light atoms can be several times too low. The layer's copies are spectators, and whatever the equation names is added to them. Every structure has that same count, which stay whole on the slab but are arranged anew, and its energy is taken against the layer alone, as its own search arranged it, which needn't be the lowest way. What is added can squeeze the spectators into the rest of a small cell, which can cost more than on a wide face at this coverage. Only a metal atom that is added, bare or in a complex, may bond to spectators, and not if one of its ligands is their like. Any other bond to one counts as another species, and so as another step. Whether such a layer would form, or last at a process's temperature, isn't tested here.", "the_layer_alone_in_rev-vdW-DF2": {"copies_by_their_bonds": {"C to 1 Ru (×3); C to 2 Ru (×2)": 1, "C to 1 Ru (×2); C to 2 Ru (×3)": 1}}, "known_errors": ["Against 9 binding energies of H, O and small molecules on Ru, Rh and Ir, derived from measurements, the mean absolute error was 0.33 eV (29% of the mean size) in rev-vdW-DF2, 0.49 (43%) in r²SCAN+rVV10, 0.33 (29%) in optB88-vdW and 0.29 (25%) in RPBE. In rev-vdW-DF2, all of them were too strong. RPBE's error is mostly that of NH₃ and two alkanes, which it binds too weakly or not at all. In rev-vdW-DF2, 7 differences between them of over 0.2 eV (0.61 on average) were 25% off, and 100% had the right sign. So rev-vdW-DF2 missed our pass mark (0.2 eV and 25%, with differences under 50% off and 85% right in sign). Trends between faces are barely tested. No measured case had a halogen, a precursor or a large ligand, or was on Mo or a compound.", "That check is of clean faces. Among spectators only two values were checked, water's binding among O on Ru and CO's barrier to burning among O on Rh (with 0.44 of a layer, against the measured 0.5), and the mean absolute error was 0.18 eV (20% of the mean size) in rev-vdW-DF2, 0.33 (37%) in r²SCAN+rVV10, 0.18 (21%) in optB88-vdW and 0.27 (30%) in RPBE. These are too few for a pass.", "A lower arrangement may exist. A fragment that is no step's reactant has seldom had such a start.", "Of 161 random states and tops on covered faces, a search twice as long from another seed found one lower by over 0.1 eV for 29 (18%), by 1.12 eV at most, and only a higher one for 25. It found one for 1 of the 2 that had none.", "In 14 random cases with no spin in the narrower cells, VASP's r²SCAN+rVV10 gave the saddles' heights over their two ends within 0.008 eV of this program's on average (1.0% of their mean size), and 0.04 eV at worst."], "search": "The learned potential PET-MAD relaxed 66 starts, and then 32 changes to the lowest. Some were set aside, as it bonded to a spectator (7 starts); a spectator broke up (2 starts). Another learned potential relaxed the lowest again. DFT relaxed 4 of the proposed structures.", "reaction": "CH3(g) → CH3*", "its_energy_eV": {"covered": {"rev-vdW-DF2": -2.48, "r²SCAN+rVV10": -2.39, "optB88-vdW": -2.5, "RPBE": -2.04, "range": "0.46 eV, 20% of their mean size (0.11 eV without RPBE)", "signs": "agree"}, "clean": {"rev-vdW-DF2": -2.63, "r²SCAN+rVV10": -2.6, "optB88-vdW": -2.55, "RPBE": -2.11}}, "rise_from_the_clean_face_eV": {"rev-vdW-DF2": 0.14, "r²SCAN+rVV10": 0.21, "optB88-vdW": 0.05, "RPBE": 0.07, "range": "0.16 eV, 136% of their mean size (0.16 eV without RPBE)", "signs": "agree"}, "in_rev-vdW-DF2": {"bonded": "C to 2 Ru", "bonded_on_the_clean_face": "C to 2 Ru; H to 1 Ru", "bonds_to_the_slab_Å": {"C1–Ru(s)": [2.14, 2.37]}, "own_bonds_Å": {"C1–H2": 1.15, "C1–H3": 1.1, "C1–H4": 1.1}, "bader_charge_e": -0.31, "bader_charges_e": {"C1": -0.32, "H2": -0.03, "H3": 0.03, "H4": 0.02}, "work_function_eV": {"the_layer_alone": 4.01, "with_it": 3.97}, "wavenumbers_cm-1": "93 194 228 425 560 598 1197 1272 1388 2522 2930 2997", "to_the_nearest_spectators_Å": ["H2–H(l) 2.57", "H4–H(l) 2.68"], "structure_Å": "C1 0.00 0.00 1.64; H2 0.60 -0.96 1.80; H3 0.50 0.72 2.32; H4 -1.01 -0.24 2.01; Ru(s) -0.25 1.13 -0.16; Ru(s) 0.96 -1.17 -0.18; H(l) 1.40 -3.33 2.38; H(l) -3.59 -1.01 2.01"}, "notes": ["Some of the clean face's values are from a cell of another width."], "run_times": ["a search for a fragment's layers with the learned potential PET-MAD (190 atoms): 2,740 s on 16 vCPUs (AMD EPYC).", "anneals by molecular dynamics, and relaxations with a learned potential, and not DFT (136 atoms): 121 s on one shared H100.", "relaxations with a learned potential, and not DFT, 2 runs (136 to 140 atoms): 2 s each on one shared H100.", "rev-vdW-DF2 relaxation of a slab in our DFT code, 8 runs (136 to 140 atoms): 296 to 714 s each on 16 vCPUs (AMD EPYC).", "rev-vdW-DF2 single point on a slab in our DFT code, with a search for lower electronic states, 3 runs (136 to 140 atoms): 202 to 995 s each on 16 vCPUs (AMD EPYC, Intel Xeon).", "a search for a fragment's poses with the learned potential PET-MAD (104 atoms): 261 s on 16 vCPUs (Intel Xeon).", "a search for a fragment's poses among spectators with the learned potential PET-MAD (140 atoms): 449 s on 16 vCPUs (AMD EPYC).", "r²SCAN+rVV10 single point on a slab in our DFT code, with a search for lower electronic states, 2 runs (136 to 140 atoms): 327 to 408 s each on 16 vCPUs (AMD EPYC).", "optB88-vdW single point on a slab in our DFT code, with a search for lower electronic states, 2 runs (136 to 140 atoms): 75 to 102 s each on 16 vCPUs (AMD EPYC).", "RPBE single point on a slab in our DFT code, with a search for lower electronic states, 2 runs (136 to 140 atoms): 77 to 82 s each on 16 vCPUs (AMD EPYC).", "rev-vdW-DF2 force constants of an adsorbate by finite differences in our DFT code (140 atoms): 3,078 s on 16 vCPUs (Intel Xeon)."]}